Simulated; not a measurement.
{"formula": "ZnIn2S4", "space_group": "P-3m1", "property": "lattice thermal conductivity", "of": {"temperature_K": 300}, "method": {"name": "the phonons' Boltzmann equation with three-phonon, four-phonon and isotope scattering, and wave-like tunnelling between branches, on forces from r²SCAN+rVV10", "program": "The DFT code, phono3py 4.13 and FourPhonon 1.3, with our own scripts for the force constants", "known_error": "In our test of r²SCAN+rVV10 near 300 K on 14 crystals of layers or chains, and none of molecules, it was typically a factor of 1.4 from the measured value, and mostly too high."}, "notes": ["The conductivity is a mean over directions, for the perfect lattice as it is at 0 K, whether or not that survives to this temperature.", "The force constants were fitted to the forces in 86 randomly displaced supercells, with Born charges found by perturbation theory with r²SCAN.", "Across weak bonds the value is the least sure: in three layered crystals, other random supercells moved it by 11 to 24%, and the ratio of the best direction to the worst by up to 37%.", "The strongest bonds set the cubic forces' share, which says little of a loosely held atom.", "The carriers' medians are weighted by the heat that each mode carries, and that of the free path needn't be the product of the other two. These medians follow whichever modes still carry the heat, so more scattering can raise them.", "The carriers' speed along a direction is only its part that way, and the figures that name no direction are of the mean.", "Branches are counted from the lowest at each wavevector.", "The phonons' mesh has 507 wavevectors, and a listed mode's share of the heat is that of all its equivalent wavevectors together. The modes nearest Γ also stand for the longer waves that the mesh misses, so their shares, and those of the lowest frequencies, depend on the mesh.", "Tunnelling between branches is in the conductivity, and is left out of the shares of the heat and of the medians.", "An element's sites are numbered in the order in which the structure lists them.", "Wavevectors q are in the reciprocal axes of the conventional cell.", "The remaining notes are on the crystal's structure and ground state.", "A real form can lie above another if it is made at high pressure or temperature. DFT can also misrank two forms, as r²SCAN puts rutile above anatase, and hcp Co above bcc."], "caution": "Some of these results are doubtful; see the notes after them.", "values": {"conductivity_W_per_m_K": 4.0, "conductivity_by_axis_W_per_m_K": {"a": 5.6, "b": 5.6, "c": 0.81}, "isotopically_pure_conductivity_W_per_m_K": 4.1, "conductivity_in_100_nm_grains_W_per_m_K": 2.8, "conductivity_by_axis_within_one_100_nm_grain_W_per_m_K": {"a": 4.0, "b": 4.0, "c": 0.41}, "frequency_below_which_heat_is_carried_in_100_nm_grains_cm-1": {"50%": 58, "90%": 94}, "percent_of_heat_by_the_lowest_three_branches_in_100_nm_grains": 15, "lattice_thermal_diffusivity_mm2_per_s": 2.4, "isochoric_heat_capacity_MJ_per_m3_K": 1.64, "heat_carriers": {"median_free_path_nm": 30, "median_speed_km_per_s": 2.1, "median_lifetime_ps": 13, "percent_of_heat_capacity_that_carries_half_the_heat": 1.9}, "heat_carriers_along_the_best_direction": {"median_speed_km_per_s": 1.9, "median_lifetime_ps": 12, "percent_of_heat_capacity_that_carries_half_the_heat": 1.2}, "heat_carriers_along_the_worst_direction": {"median_speed_km_per_s": 1.7, "median_lifetime_ps": 52, "percent_of_heat_capacity_that_carries_half_the_heat": 0.06}, "frequency_below_which_heat_is_carried_cm-1": {"50%": 47, "90%": 84}, "percent_of_heat_by_frequency_cm-1": {"0 to 20": 12, "20 to 40": 24, "40 to 60": 24, "60 to 80": 28, "80 to 100": 6, "100 to 120": 1, "over 120": 5}, "percent_of_heat_by_branch": {"1": 7, "2": 10, "3": 6, "4": 7, "5": 7, "6": 10, "7 to 42": 53}, "modes_that_carry_the_most_heat": [{"branch": 2, "at": "q = (1/13, 0, 0)", "equivalent_wavevectors": 6, "frequency_cm-1": 19, "speed_km_per_s": 2.4, "lifetime_ps": 84, "percent_of_heat": 3.9}, {"branch": 9, "at": "q = (1/13, 0, 0)", "equivalent_wavevectors": 6, "frequency_cm-1": 36, "speed_km_per_s": 4.1, "lifetime_ps": 28, "percent_of_heat": 3.9}, {"branch": 2, "at": "q = (1/13, 0, 1/3)", "equivalent_wavevectors": 6, "frequency_cm-1": 21, "speed_km_per_s": 2.2, "lifetime_ps": 74, "percent_of_heat": 2.6}, {"branch": 13, "at": "q = (0, 1/13, 1/3)", "equivalent_wavevectors": 6, "frequency_cm-1": 47, "speed_km_per_s": 4.2, "lifetime_ps": 24, "percent_of_heat": 1.9}, {"branch": 13, "at": "q = (1/13, 0, 0)", "equivalent_wavevectors": 6, "frequency_cm-1": 47, "speed_km_per_s": 4.3, "lifetime_ps": 21, "percent_of_heat": 1.7}, {"branch": 3, "at": "q = (0, 1/13, 1/3)", "equivalent_wavevectors": 6, "frequency_cm-1": 24, "speed_km_per_s": 2.2, "lifetime_ps": 75, "percent_of_heat": 1.7}, {"branch": 13, "at": "q = (1/13, 0, 1/3)", "equivalent_wavevectors": 6, "frequency_cm-1": 47, "speed_km_per_s": 4.2, "lifetime_ps": 21, "percent_of_heat": 1.7}, {"branch": 13, "at": "q = (1/13, 1/13, 1/3)", "equivalent_wavevectors": 12, "frequency_cm-1": 71, "speed_km_per_s": 4.0, "lifetime_ps": 12, "percent_of_heat": 1.6}], "heat_capacity_weighted_anharmonic_linewidth_percent_of_frequency": 6.5, "cubic_forces_at_classical_thermal_displacements_percent_of_harmonic": 20, "four_phonon_percent_of_heat_carrying_phonons_scattering": 12, "tunnelling_percent_of_conductivity": 3}, "structure": {"cell": {"a": 3.883, "c": 24.776}, "sites": [["Zn", "2d", "1/3", "2/3", 0.0421], ["In", "2c", 0, 0, 0.2316], ["In", "2d", "1/3", "2/3", 0.6068], ["S", "2d", "1/3", "2/3", 0.1835], ["S", "2d", "1/3", "2/3", 0.4388], ["S", "2d", "1/3", "2/3", 0.703], ["S", "2d", "1/3", "2/3", 0.9384]], "relaxed_in": "r²SCAN+rVV10", "starting_structure": "a measured one from the Crystallography Open Database"}, "ground_state": {"method": "r²SCAN+rVV10", "program": "dft", "energy_above_hull_meV_per_atom": 83, "magnetic_order": "none"}, "notes_on_the_results": {"notes": ["The conductivity would be 17% higher without four-phonon scattering, and 4% lower in the relaxation-time approximation.", "Our own correction for the longest sound waves, which phono3py's mesh samples poorly, gives 9% of the conductivity.", "The grains' walls are taken to scatter every phonon. The conductivity in grains includes 0.12 W/(m K) of tunnelling, which was calculated again with the walls' scattering added to the modes' widths. The values by axis within one grain include tunnelling.", "By the fitted force constants, the lowest optical mode at Γ is 17 cm⁻¹, moving the atoms mostly perpendicular to c, with 47% of its kinetic energy on In (44% on In2), 27% on Zn and 25% on S (13% on S4 and 11% on S2); and the lowest mode of the waves that double the cell, at A, is 9 cm⁻¹, moving the atoms mostly perpendicular to c, with 37% of its kinetic energy on In (33% on In1), 32% on S (15% on S4) and 30% on Zn. Under 40 cm⁻¹ the fit can be off by tens of cm⁻¹, and can hide a weak instability. A mode can be low because its atoms are heavy, so these shares needn't show which atom is held most loosely.", "At 300 K its phonons are strongly damped. Heat then also shifts their frequencies, which is left out, and can change the value by a third or more.", "In its harmonic spectrum, by frozen waves, a mode at Γ or on the zone's boundary is too soft, beside the calculation's noise, to be sure of its frequency or that it's real.", "The remaining notes are on the crystal's structure and ground state.", "The crystal's relaxation moved far from the starting structure.", "The crystal lies 83 meV per atom above another structure of this formula, one from the Materials Project in space group Fd-3m.", "At its size, the gap in r²SCAN+rVV10 is typically 20 to 40% too narrow, by our tests, and can be under half the real one."]}, "run_times": {"this_property": ["Drawing of randomly displaced supercells: 2 s on 4 vCPUs (Intel Xeon).", "r²SCAN+rVV10 single point, 90 runs: from 6 s to 31 s (both of those: 42 atoms, 9 k-points) on 16 vCPUs, summing to 20 min.", "r²SCAN DFPT permittivity and Born charges with their ground state (14 atoms, 144 k-points, 441-point k-mesh for the density and further k-points of its own for the field's response): 2.5 min on 16 vCPUs (Intel Xeon).", "phono3py and FourPhonon, phonon Boltzmann transport with three-phonon scattering and randomly sampled four-phonon processes, after a fit of force constants to given forces (14 atoms, 507 three-phonon q-points): 4.0 min on 16 vCPUs (AMD EPYC).", "Together these used 7.2 vCPU-hours."]}}